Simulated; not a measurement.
{"formula": "LaSe2", "space_group": "P2_1/c", "property": "self-trapping of a carrier as a small polaron", "of": {"carrier": "hole"}, "method": {"name": "r²SCAN+rVV10 supercell at one k-point, searched from several distortions in PBEsol, with the carrier's self-interaction avoided by taking its energy from an orbital of the distorted, neutral cell and its forces from a run with a twentieth of it", "program": "VASP 6.6.1, with our DFT code for the permittivities", "known_error": "In 34 cases in oxides and halides, of which only three were free holes, it agreed with measurement on whether a carrier traps itself."}, "notes": ["A starting distortion around a single atom was calculated for Se and La."], "caution": "The crystal's structure or ground state is in some doubt; see the notes after the results.", "structure": {"cell": {"a": 8.585, "b": 4.262, "c": 8.516, "beta": 90.16}, "sites": [["La", "4e", 0.2236, 0.2211, 0.3727], ["Se", "4e", 0.1344, 0.7418, 0.1253], ["Se", "4e", 0.4978, 0.6762, 0.384]], "relaxed_in": "r²SCAN+rVV10", "starting_structure": "a calculated one from the Materials Project"}, "values": {"trapping_energy_eV": 0.0}, "ground_state": {"method": "r²SCAN+rVV10", "program": "our DFT code", "energy_above_hull_meV_per_atom": 0, "magnetic_order": "none"}, "notes_on_the_results": {"notes": ["The supercell has 48 atoms, and its images lie 12.0 Å apart. In that cell, at one mean-value k-point, away from Γ, VASP relaxed six starting distortions with PBEsol, in which none bound the hole, and then the likeliest of them with r²SCAN+rVV10. In r²SCAN+rVV10, at that k-point, the undistorted cell's highest filled orbital is 91% on Se and 9% on La, counting only what lies within spheres about the atoms.", "No self-trapped hole was found. From the likeliest starting structure it spread too far to count as localised in both functionals, even when the forces that it exerts on the atoms were artificially increased. So the trapping energy is given as 0. A large polaron, wider than the cell, isn't ruled out.", "The remaining notes are on the crystal's structure and ground state.", "In r²SCAN+rVV10, a gap as narrow as this crystal's is often half the real one, or less."]}, "run_times": {"this_property": ["Our DFT code, r²SCAN single point, 2 runs (12 atoms): 10 s (36 k-points) and 18 s (108 k-points) on 4 vCPUs (AMD EPYC).", "Our DFT code, r²SCAN single point with band energies (12 atoms, 72 k-points, bands at 147 k-points): 20 s on 16 vCPUs (AMD EPYC).", "Our DFT code, r²SCAN single point with band energies, 2 runs (12 atoms, 72 k-points): 17 s (bands at 15 k-points) and 19 s (bands at 31 k-points) on 4 vCPUs (AMD EPYC).", "Our DFT code, r²SCAN DFPT Γ-point phonons, permittivity and Born charges with their ground state (12 atoms, 72 k-points, 270-point k-mesh for the density and further k-points of its own for the field's response): 4.4 min on 16 vCPUs (AMD EPYC).", "pydefect, finite-size charge corrections: 2 s on 4 vCPUs (AMD EPYC)."]}}